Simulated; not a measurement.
{"formula": "LaPdSbO6", "space_group": "P-31c", "property": "spin–orbit splittings at the band edges", "method": {"name": "r²SCAN with spin–orbit coupling", "program": "dft", "known_error": "In our tests on 11 semiconductors with no atom heavier than tellurium, r²SCAN's split-off energies were typically 5% under the measured ones (in Carrier and Wei, arXiv:cond-mat/0403409), while its gaps are usually too narrow, and its spin splittings have had only one test against measurement (Sakano et al., arXiv:1205.3005)."}, "notes": ["The bands, and so the gap, were made self-consistent with spin–orbit coupling, with no atom moved.", "The crystal has an inversion, which with time reversal keeps every level twofold, so no band's spins are split.", "Coordinates of k are in the reciprocal axes of the conventional cell.", "The remaining notes are on the crystal's structure and ground state.", "In our tests on compounds of Rh, Ir, Pd, Pt or Au with oxygen or a halogen, the gap in r²SCAN was typically 30 to 50% narrower than HSE06's, which may itself be too wide."], "structure": {"cell": {"a": 5.232, "c": 10.473}, "sites": [["La", "2b", 0, 0, 0], ["Pd", "2c", "1/3", "2/3", 0.25], ["Sb", "2d", "2/3", "1/3", 0.25], ["O", "12i", 0.0012, 0.3673, 0.6446]], "relaxed_in": "r²SCAN", "starting_structure": "a guess, made by putting other elements into another crystal's structure, and relaxing or resizing it with learned potentials"}, "values": {"r²SCAN_gap_without_the_coupling_eV": 2.27, "r²SCAN_gap_with_the_coupling_eV": 2.25, "valence_top_at": "near k = (0.67, −0.33, 0.33)", "conduction_bottom_at": "near k = (0.26, 0.26, 0.43)", "valence_spin_splitting_meV": 0, "valence_spin_splitting_coefficient_α_eV_Å": 0, "conduction_spin_splitting_meV": 0, "conduction_spin_splitting_coefficient_α_eV_Å": 0}, "ground_state": {"method": "r²SCAN", "program": "dft", "energy_above_hull_meV_per_atom": 0, "magnetic_order": "none"}, "notes_on_the_results": {"notes": ["Without the coupling, neither edge is a threefold level that lies clear of the other bands, so no split-off energy is given."]}, "run_times": {"this_property": ["r²SCAN+SOC single point with band energies (18 atoms, 48 k-points, with a search for the band edges over many further k-points): 18 s on 16 vCPUs (AMD EPYC)."]}}